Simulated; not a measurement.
{"formula": "KLaF4", "space_group": "Pnma", "property": "refractive index and optical absorption", "method": {"name": "r²SCAN by independent particles, moved to HSE06's gap, without excitons, local fields, phonons or spin–orbit coupling", "program": "dft", "known_error": "In our tests on 54 crystals with direct gaps over 1.2 eV, it missed the refractive index measured below the gap by 3% on average, while Abbe numbers were about a quarter too high, and absorption near the edge was often only half the measured."}, "notes": ["r²SCAN misplaces the f levels of La, so the transitions from or to them are unreliable.", "The onsets rest on HSE06's gap, which is too narrow in such halides, and leave out excitons, which lower a real edge and so take back part of that error. In our tests on five, that gap lay from 1.5 eV under the measured edge of absorption to 0.3 above it.", "Coordinates of k are in the reciprocal axes of the conventional cell.", "The remaining notes are on the crystal's structure and ground state.", "The gap of a halide in r²SCAN is typically 25 to 35% too narrow, by our tests."], "structure": {"cell": {"a": 6.315, "b": 3.841, "c": 15.616}, "sites": [["K", "4c", 0.2223, 0.25, 0.2022], ["La", "4c", 0.2516, 0.25, 0.9373], ["F", "4c", 0.0053, 0.25, 0.06], ["F", "4c", 0.0872, 0.25, 0.8029], ["F", "4c", 0.1021, 0.25, 0.3632], ["F", "4c", 0.1379, 0.25, 0.5372]], "relaxed_in": "r²SCAN", "starting_structure": "a calculated one from the Materials Project"}, "values": {"refractive_index_at_long_wavelengths": 1.5, "electronic_permittivity": 2.26, "refractive_index_at_589_nm": 1.51, "refractive_index_at_589_nm_by_polarisation": {"along a": 1.5, "along b": 1.52, "along c": 1.51}, "birefringence_at_long_wavelengths": 0.01, "birefringence_at_589_nm": 0.01, "abbe_number": 100, "onset_of_direct_absorption_at_1_per_μm_eV": 9.43, "onset_above_band_gap_eV": 0.07, "onset_of_direct_absorption_at_10_per_μm_eV": 9.59, "direct_absorption_at_589_nm_per_μm": 0, "efficiency_of_an_ideal_solar_cell_0.5_μm_thick_by_direct_absorption_percent": 0.0}, "ground_state": {"method": "r²SCAN", "program": "dft", "energy_above_hull_meV_per_atom": 0, "magnetic_order": "none"}, "notes_on_the_results": {"notes": ["Every transition is moved up by 2.19 eV, which makes the least direct gap 9.41 eV, as in HSE06. The band gap in HSE06 is 9.36 eV, and without phonons nothing is absorbed between the two.", "The transition across r²SCAN's least direct gap, at a point near k = (0, 0.29, 0), is weak: its Kane energy 2|p|²/m is 0.01 eV, as a mean over polarisations (0.00 along a, 0.03 along b and 0.01 along c). That is summed over the 4 transitions within about 0.03 eV of the lowest. The first transition at that point whose mean Kane energy is 1 eV or more lies 2.29 eV higher.", "The polarisations' onsets lie close together: their spread, from where one reaches 1 per μm to where all do, is 0.05 eV.", "Up to 16 eV, the mean ε₂, smoothed by 0.1 eV, has peaks of 1.0 at 9.8 eV and 4.3 at 13.3 eV."]}, "run_times": {"this_property": ["HSE06 single point with band energies (24 atoms, 18 k-points, bands at 8 k-points): 51 s on 16 vCPUs (Intel Xeon).", "r²SCAN single point with independent-particle optics (24 atoms, 48 k-points, 24-point k-mesh for the optics, 234 bands, k·p interpolation between the k-points): 3.2 min on 4 vCPUs (Intel Xeon).", "r²SCAN single point with independent-particle optics (24 atoms, 48 k-points, 1 k-point for the optics, 106 empty bands): 70 s on 4 vCPUs (Intel Xeon).", "Together these used 31 vCPU-minutes."]}}